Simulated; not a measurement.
{"formula": "Rb2PbO3", "space_group": "Cmc2_1", "property": "band gap under pressure", "method": {"name": "r²SCAN, from cells of slightly less and more volume with the shape and atoms relaxed, at 0 K", "program": "dft", "known_error": "In our tests of r²SCAN on nine mostly stiff crystals without moments, the gap's dE/d ln V was on average 1.0 eV from the measured one and its dE/dP 7 meV per GPa, though a soft crystal's error per GPa can be many times that."}, "notes": ["The slopes leave out spin–orbit coupling, which can change them.", "The remaining notes are on the crystal's structure and ground state.", "The gap in r²SCAN is typically 20 to 30% too narrow, by our tests."], "values": {"gap_slope_with_pressure_meV_per_GPa": 53.3, "gap_slope_with_log_volume_eV": -2.29, "least_direct_gap_slope_with_log_volume_eV": -2.29, "hydrostatic_bulk_modulus_GPa": 43.1}, "structure": {"cell": {"a": 10.932, "b": 7.411, "c": 6.048}, "sites": [["Rb", "8b", 0.1621, 0.1428, 0], ["Pb", "4a", 0, 0.4068, 0.4739], ["O", "4a", 0, 0.139, 0.4011], ["O", "8b", 0.1295, 0.5216, 0.2341]], "relaxed_in": "r²SCAN", "starting_structure": "a measured one from the Crystallography Open Database"}, "ground_state": {"method": "r²SCAN", "program": "dft", "energy_above_hull_meV_per_atom": 0, "band_gap_eV": 1.89, "band_gap_with_spin_orbit_eV": 1.9, "magnetic_order": "none"}, "notes_on_the_results": {"notes": ["With 2% less and more volume (steps of 0.02 in ln V), and the shape and atoms relaxed, the pressure changes by +0.91 and −0.82 GPa, which is a bulk modulus of 43.1 GPa. Each 1% of volume changes a by 0.41%, b by 0.35% and c by 0.24%.", "The r²SCAN gap changes by +46 meV when squeezed and by −45 meV when stretched, so dE/d ln V is −2.29 eV and dE/dP is 53.3 meV per GPa.", "The gap stays direct, so the least direct gap has nearly the same slope."]}, "run_times": {"this_property": ["r²SCAN relaxation in a fixed cell, 6 runs (12 atoms, 150 k-points): from 10 s (2 steps) to 27 s (5 steps) on 16 vCPUs (AMD EPYC), summing to 98 s.", "r²SCAN single point with band energies, 3 runs (12 atoms, 36 k-points, bands at 39 k-points): 20 to 22 s each on 4 vCPUs (AMD EPYC), summing to 62 s.", "Together these used 30 vCPU-minutes."]}}